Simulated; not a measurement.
{"material": "ZnO with Mg on 8.33% of the cation sites, stress-free", "wanted": "its permittivity, stiffness and piezoelectric constants", "series": ["ZnO with n Mg on cation sites, in a cell of 48 formula units, stress-free: the number n changes", "Wurtzites with 4 Mg on cation sites, in a cell of 48 formula units, stress-free: the host changes", "ZnO with 4 X on cation sites, in a cell of 48 formula units, stress-free: the element X changes"], "method": "Plane-wave PAW DFT in our DFT code, at 0 K, in a neutral periodic cell of 48 formula units, Zn44Mg4O48, with a smooth cutoff centred at 570 eV (510 in HSE06). Structures were searched with the learned potential PET-MAD, and relaxed on the forces of r²SCAN+rVV10. The cations are in one fixed quasi-random arrangement. The cell's a and c are relaxed, and it keeps its hexagonal shape. Values in r²SCAN, PBEsol, LDA and HSE06 are each relaxed again in that functional, on its own lattice. Gaps are between the last filled and the first empty level on four k-points that include Γ, after a search for lower electronic states. Optical permittivities and Born charges are by perturbation theory, on k-points that our DFT code refines. The ions' harmonic response, the stiffness and the Berry phases are by finite differences on a shifted 2×2×2 k-mesh, and in HSE06 on those four points.", "definitions": "Permittivities are relative and at fixed strain, stiffnesses are at fixed field, and piezoelectric constants are the proper ones. All are those of one domain, with no part from moving walls, hopping defects or a change of phase. Axis 3 is c, from a cation to the anion that it bonds along c, and the tensors are averaged about it. d33f = e33/C33 and e31f = e31 − e33·C13/C33 are a clamped film's, kt² = e33²/(e33² + ε₀·ε33·C33), and the sound speed is the longitudinal one at open circuit. The effective polar frequency is that at which one vibration with all the Born charges' strength would give the ions' part of the permittivity. The shifts are means along axis 3, for a field or a strain along it, and linearity is tested only there. Coordinations are Hoppe's effective ones.", "known_errors": ["Mean errors of r²SCAN+rVV10 against measurements at room temperature, with marks that were set beforehand: undoped wurtzites' stiffness, 5% on 15 values (mark 10%); undoped wurtzites' piezoelectric constants, 17% on 6 values (mark 20%); undoped wurtzites' static permittivity, 8% on 5 values (mark 15%); d33 in wurtzite alloys other than AlScN, 57% on 4 values (mark 30%), which misses; their gain in d33, 37% on 6 changes with doping (mark 50%); wurtzites' optical permittivity, 12% on 11 values (mark 10%) and 37% on 5 changes with doping (mark 50%), which misses.", "For ZnO and its alloys alone, the sizes were off by these amounts: static permittivity +12 to +18% (2 values); constants e +9 to +43% (3 values); constants d +71 to +122% (2 values); stiffness −19 to +14% (5 values); optical permittivity +13 to +20% (7 values).", "Most alloys' measured values are films' or resonators', and laboratories differ by up to about half, so that error may not all be the method's. Strained films, GaN's piezoelectric constants and hosts other than AlN, GaN and ZnO weren't checked against measurements.", "Against denser k-meshes, in three alloys, the semilocal permittivities, stiffnesses and e33 moved by 0.2% at most, and the shears' e by under 2%.", "In 8 polar cells VASP, along our DFT code's patterns of shifts, differed on average by 12.6% in the ions' part of ε33, 1.2% in e33 and 0.3% in C33.", "In 12 nitride alloys, the standard deviation between two or three quasi-random arrangements was 0 to 8% in e33, 1 to 12% in d33f and 0 to 5% in ε33."], "phases": {"wurtzite": {"static_permittivity_33": {"r²SCAN+rVV10": 9.14, "r²SCAN": 9.27, "PBEsol": 10.28, "LDA": 9.6, "HSE06": 8.78}, "static_permittivity_11": {"r²SCAN+rVV10": 8.3, "r²SCAN": 8.38, "PBEsol": 9.37, "LDA": 8.81, "HSE06": 7.83}, "optical_permittivity_33": {"r²SCAN+rVV10": 4.23, "r²SCAN": 4.19, "PBEsol": 4.95, "LDA": 4.78, "HSE06": 3.67}, "optical_permittivity_11": {"r²SCAN+rVV10": 4.16, "r²SCAN": 4.12, "PBEsol": 4.87, "LDA": 4.7, "HSE06": 3.62}, "e33_C_per_m2": {"r²SCAN+rVV10": 1.35, "r²SCAN": 1.29, "PBEsol": 1.27, "LDA": 1.34, "HSE06": 1.2}, "e31_C_per_m2": {"r²SCAN+rVV10": -0.67, "r²SCAN": -0.64, "PBEsol": -0.64, "LDA": -0.68, "HSE06": -0.57}, "e15_C_per_m2": {"r²SCAN+rVV10": -0.52, "r²SCAN": -0.49, "PBEsol": -0.49, "LDA": -0.52, "HSE06": -0.44}, "d33_pm_per_V": {"r²SCAN+rVV10": 13.1, "r²SCAN": 12.0, "PBEsol": 12.3, "LDA": 12.2, "HSE06": 10.4}, "d31_pm_per_V": {"r²SCAN+rVV10": -6.4, "r²SCAN": -5.9, "PBEsol": -6.1, "LDA": -6.1, "HSE06": -5.0}, "d15_pm_per_V": {"r²SCAN+rVV10": -13.7, "r²SCAN": -12.5, "PBEsol": -13.2, "LDA": -13.6, "HSE06": -9.9}, "d33f_pm_per_V": {"r²SCAN+rVV10": 6.22, "r²SCAN": 5.97, "PBEsol": 6.04, "LDA": 5.79, "HSE06": 5.58}, "e31f_C_per_m2": {"r²SCAN+rVV10": -1.39, "r²SCAN": -1.3, "PBEsol": -1.29, "LDA": -1.39, "HSE06": -1.15}, "thickness_coupling_kt2_percent": {"r²SCAN+rVV10": 9.4, "r²SCAN": 8.6, "PBEsol": 7.8, "LDA": 8.4, "HSE06": 7.9}, "C33_GPa": {"r²SCAN+rVV10": 217, "r²SCAN": 216, "PBEsol": 210, "LDA": 231, "HSE06": 214}, "C11_GPa": {"r²SCAN+rVV10": 210, "r²SCAN": 209, "PBEsol": 201, "LDA": 219, "HSE06": 212}, "C12_GPa": {"r²SCAN+rVV10": 131, "r²SCAN": 126, "PBEsol": 122, "LDA": 136, "HSE06": 119}, "C13_GPa": {"r²SCAN+rVV10": 116, "r²SCAN": 111, "PBEsol": 108, "LDA": 121, "HSE06": 104}, "C44_GPa": {"r²SCAN+rVV10": 38, "r²SCAN": 39, "PBEsol": 37, "LDA": 39, "HSE06": 44}, "sound_speed_along_c_km_per_s": {"r²SCAN+rVV10": 6.58, "r²SCAN": 6.56, "PBEsol": 6.44, "LDA": 6.65, "HSE06": 6.55}, "gap_eV": {"r²SCAN+rVV10": 1.42, "r²SCAN": 1.46, "PBEsol": 0.91, "LDA": 1.01, "HSE06": 2.72}, "lattice_constants_A": {"r²SCAN+rVV10": [3.228, 5.189], "r²SCAN": [3.238, 5.204], "PBEsol": [3.232, 5.207], "LDA": [3.191, 5.147], "HSE06": [3.25, 5.212]}, "what_explains_them_in_r²SCAN+rVV10": {"c_over_a": 1.607, "mean_u": 0.3803, "least_and_most_buckling_of_a_column_A": [0.62, 0.63], "volume_per_cation_site_A3": 23.41, "density_g_per_cm3": 5.529, "by_element": {"Zn": {"coordination": 4.0, "bond_A": 1.968, "bader_charge_e": 1.29, "born_charge_11_33_e": [2.07, 2.12], "shift_against_O_pm_per_MV_per_cm": 0.3, "shift_against_O_pm_per_percent_of_strain": 1.36}, "Mg": {"coordination": 4.0, "bond_A": 1.958, "bader_charge_e": 1.74, "born_charge_11_33_e": [1.91, 1.99], "shift_against_O_pm_per_MV_per_cm": 0.26, "shift_against_O_pm_per_percent_of_strain": 1.51}, "O": {"coordination": 4.0, "bond_A": 1.967, "bader_charge_e": -1.32, "born_charge_11_33_e": [-2.05, -2.11]}}, "effective_polar_frequency_11_33_per_cm": [414, 389], "ions'_part_of_the_permittivity_33": {"linear": 4.91, "between fields of ±1 MV/cm": 4.91}, "with_the_ions_clamped": {"e33_C_per_m2": -0.64, "C33_GPa": 309}, "ions'_part_of_e33_C_per_m2": {"linear": 1.99, "between strains of ±0.5%": 1.99}}}}, "changes": {"from": "ZnO, stress-free", "the wurtzite phase's static permittivity along c": {"r²SCAN+rVV10": -0.38, "r²SCAN": -0.38, "PBEsol": -0.58, "LDA": -0.51, "HSE06": -0.26, "methods_agree_on_the_sign": "yes"}, "the wurtzite phase's e33, in C/m²": {"r²SCAN+rVV10": 0.02, "r²SCAN": 0.03, "PBEsol": 0.02, "LDA": 0.02, "HSE06": 0.04, "methods_agree_on_the_sign": "yes"}, "the wurtzite phase's d33 with its plane clamped, in pm/V": {"r²SCAN+rVV10": 0.27, "r²SCAN": 0.26, "PBEsol": 0.29, "LDA": 0.28, "HSE06": 0.28, "methods_agree_on_the_sign": "yes"}, "the wurtzite phase's thickness coupling kt², in %": {"r²SCAN+rVV10": 0.8, "r²SCAN": 0.8, "PBEsol": 0.9, "LDA": 0.9, "HSE06": 0.8, "methods_agree_on_the_sign": "yes"}, "the wurtzite phase's C33, in GPa": {"r²SCAN+rVV10": -6, "r²SCAN": -5, "PBEsol": -7, "LDA": -8, "HSE06": -5, "methods_agree_on_the_sign": "yes"}}, "r²SCAN+rVV10_structure_of_the_wurtzite_phase": {"cell_A": [[9.685, 0.0, 0.0], [0.0, 11.183, 0.0], [0.0, 0.0, 10.378]], "fractional_positions": {"Zn": "0.0001 0.0002 0.9995; 0.1667 0.2502 0.9996; 0.0000 0.1667 0.2500; 0.1657 0.4166 0.2501; 0.9997 0.9995 0.4998; 0.1664 0.2506 0.4997; 0.0002 0.1670 0.7495; 0.1678 0.4176 0.7500; 0.0000 0.5000 0.9997; 0.1668 0.7499 0.9995; 0.9999 0.6671 0.2497; 0.1657 0.9166 0.2502; 0.9996 0.4994 0.4995; 0.1663 0.7508 0.4994; 0.0002 0.6668 0.7496; 0.1674 0.9170 0.7503; 0.3333 0.0003 0.0013; 0.5000 0.2504 0.0004; 0.3331 0.1678 0.2506; 0.5014 0.4160 0.2516; 0.5001 0.2500 0.5001; 0.3339 0.1656 0.7499; 0.3341 0.4997 0.0021; 0.4992 0.7503 0.0001; 0.3333 0.6683 0.2503; 0.5002 0.9162 0.2500; 0.5008 0.7503 0.5002; 0.3328 0.6655 0.7497; 0.4993 0.9165 0.7503; 0.6666 0.0000 0.9998; 0.8334 0.2497 0.9995; 0.6668 0.1662 0.2500; 0.8328 0.4160 0.2495; 0.6668 0.9992 0.4996; 0.8332 0.2497 0.5001; 0.6661 0.1662 0.7495; 0.8336 0.4172 0.7497; 0.6661 0.4988 0.0008; 0.8341 0.7503 0.0002; 0.8340 0.9164 0.2494; 0.6674 0.5006 0.5009; 0.8327 0.7494 0.5003; 0.6672 0.6665 0.7510; 0.8335 0.9168 0.7499", "Mg": "0.3333 0.0002 0.4989; 0.4996 0.4167 0.7498; 0.3323 0.5009 0.4989; 0.6667 0.6666 0.2491", "O": "0.9999 0.0003 0.1897; 0.1664 0.2502 0.1898; 0.9999 0.1665 0.4402; 0.1668 0.4171 0.4402; 0.0002 0.0001 0.6901; 0.1671 0.2503 0.6903; 0.0002 0.1667 0.9397; 0.1673 0.4171 0.9403; 0.9995 0.5001 0.1899; 0.1664 0.7502 0.1897; 0.9998 0.6665 0.4401; 0.1670 0.9174 0.4402; 0.0004 0.5000 0.6899; 0.1668 0.7502 0.6900; 0.0001 0.6666 0.9397; 0.1671 0.9168 0.9403; 0.3332 0.0004 0.1915; 0.5002 0.2500 0.1904; 0.3332 0.1665 0.4407; 0.4994 0.4174 0.4421; 0.3334 0.9997 0.6881; 0.4999 0.2506 0.6906; 0.3335 0.1666 0.9402; 0.4996 0.4166 0.9390; 0.3338 0.5001 0.1924; 0.5007 0.7498 0.1902; 0.3333 0.6670 0.4405; 0.4994 0.9169 0.4403; 0.3344 0.4995 0.6881; 0.5002 0.7496 0.6906; 0.3333 0.6661 0.9401; 0.4996 0.9169 0.9403; 0.6668 0.9997 0.1900; 0.8333 0.2496 0.1898; 0.6666 0.1663 0.4401; 0.8330 0.4164 0.4399; 0.6665 0.9995 0.6900; 0.8331 0.2501 0.6902; 0.6664 0.1667 0.9399; 0.8333 0.4166 0.9401; 0.6666 0.5003 0.1907; 0.8328 0.7496 0.1903; 0.6666 0.6665 0.4383; 0.8334 0.9162 0.4398; 0.6661 0.4999 0.6911; 0.8333 0.7500 0.6902; 0.6667 0.6664 0.9416; 0.8334 0.9168 0.9400"}}, "run_times": ["one phase's search with PET-MAD, and its r²SCAN+rVV10 relaxations in our DFT code (96 atoms): 140 s on 4 vCPUs (AMD EPYC).", "one phase's search with PET-MAD, and its r²SCAN+rVV10 relaxations in our DFT code (96 atoms): 114 s on 8 vCPUs (AMD EPYC).", "r²SCAN+rVV10 relaxations and responses to fields and strains, for 1 phase, in our DFT code (96 atoms): 5,655 s on 8 vCPUs (AMD EPYC).", "the phases relaxed again in r²SCAN, in our DFT code, with steps from PET-MAD (96 atoms): 43 s on 4 vCPUs (AMD EPYC).", "r²SCAN relaxations and responses to fields and strains, for 1 phase, in our DFT code (96 atoms): 72 s on one H200.", "the phases relaxed again in PBEsol, in our DFT code, with steps from PET-MAD (96 atoms): 41 s on 4 vCPUs (AMD EPYC).", "PBEsol relaxations and responses to fields and strains, for 1 phase, in our DFT code (96 atoms): 77 s on one H200.", "the phases relaxed again in LDA, in our DFT code, with steps from PET-MAD (96 atoms): 47 s on 4 vCPUs (AMD EPYC).", "LDA relaxations and responses to fields and strains, for 1 phase, in our DFT code (96 atoms): 77 s on one H200.", "HSE06 relaxations and responses to fields and strains, for 1 phase, in our DFT code (96 atoms): 214 s on one H200."]}